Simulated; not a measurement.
{"formula": "Tl2TiCl6", "space_group": "Fm-3m", "property": "orbital make-up of the electronic states", "method": {"name": "r²SCAN+rVV10, with Löwdin's projections of the states", "program": "our DFT code", "known_error": "In our tests on 61 crystals, our DFT code and VASP agreed within 0.05 eV on a centre and 1 point on a share nine times in ten, but another choice of orbitals often changes a share by 10 to 60% of itself, and typically moves a centre by 0.1 eV, or by 0.3 for an early metal's d and 0.7 for a metal's p."}, "notes": ["Our DFT code projects the states on free atoms' orbitals, made orthogonal by Löwdin's method, and our own script averages over energy, so counts and shares are approximate.", "A shell's centre is the mean energy of the middle 80% of its filled states, over all its element's atoms, and its marks are the means around their 10% and 90% points. Its count includes its share of the bonds, so a formally empty shell has one too.", "Energies are from the valence-band top, and states are counted down to −17 eV. A shell may have gaps between its marks, so its centre is a mean and needn't be a level. Weight in a distant band can pull a mark far out, and the centre too.", "The shares of the highest filled and the lowest empty state are means over any states that are degenerate with them. Those within 0.3 eV can differ, since a flatter band nearby can outweigh that state.", "The rest of the states lies in shells that aren't named, such as most elements' outer s, or in no orbital, as between the atoms. Most metals' empty p shells aren't projected on, so their neighbours' counts and shares take in part of that weight.", "These states are calculated without spin–orbit coupling, which would split Tl 6p.", "The remaining notes are on the crystal's structure and ground state.", "The gap of a halide in r²SCAN+rVV10 is typically 25 to 35% too narrow, by our tests."], "values": {"filled_shells": {"Tl 6s": {"electrons_per_atom": 2.0, "centre_eV": -2.63, "lower_mark_eV": -4.2, "upper_mark_eV": -0.4}, "Tl 6p": {"electrons_per_atom": 0.7, "centre_eV": null, "lower_mark_eV": null, "upper_mark_eV": -0.9}, "Ti 3d": {"electrons_per_atom": 2.4, "centre_eV": null, "lower_mark_eV": null, "upper_mark_eV": -1.4}, "Cl 3p": {"electrons_per_atom": 5.4, "centre_eV": -1.7, "lower_mark_eV": -3.4, "upper_mark_eV": -0.4}}, "shares_within_0.3_eV_of_the_valence_band_top_percent": {"Cl 3p": 84, "Tl 6s": 15}, "shares_within_0.3_eV_of_the_conduction_band_bottom_percent": {"Ti 3d": 82, "Cl 3p": 13, "Tl 6p": 3, "the rest": 1}, "shares_of_the_highest_filled_state_percent": {"Cl 3p": 64, "Tl 6s": 36}, "shares_of_the_lowest_empty_state_percent": {"Ti 3d": 86, "Cl 3p": 7, "Tl 6p": 6, "the rest": 1}}, "structure": {"cell": {"a": 9.709}, "sites": [["Tl", "8c", 0.25, 0.25, 0.25], ["Ti", "4a", 0, 0, 0], ["Cl", "24e", 0.2412, 0, 0]], "relaxed_in": "r²SCAN+rVV10", "starting_structure": "a calculated one, made by putting other elements into a structure from the Materials Project or the Crystallography Open Database and relaxing it with the learned potential PET-OMat"}, "ground_state": {"method": "r²SCAN+rVV10", "program": "our DFT code", "energy_above_hull_meV_per_atom": 0, "magnetic_order": "none"}, "notes_on_the_results": {"notes": ["Part of Tl 6p lies far down, among the s bands, which pull its lower mark down to −14.2 eV, and can pull its centre too, which comes out at −5.16 eV, so neither is given as a value.", "Part of Ti 3d lies far down, among the s bands, which pull its lower mark down to −8.5 eV, and can pull its centre too, which comes out at −2.72 eV, so neither is given as a value."]}, "run_times": {"this_property": ["Our DFT code, r²SCAN+rVV10 single point with density of states (9 atoms, 5×5×5 k-mesh, 10×10×10 k-mesh for the density of states): 9 s on 16 vCPUs (AMD EPYC)."]}}